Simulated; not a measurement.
{"formula": "Sb8Se3S9", "space_group": "P-1", "property": "point defect", "of": {"defect": "Tb on Sb's site", "site": ["Sb", "2i", 0.1396, 0.8228, 0.5312]}, "method": {"name": "r²SCAN+rVV10 supercell at one k-point, searched from several starting structures in PBEsol, corrected for its size, and set against HSE06's band edges, with the 4f electrons of Tb held in the core, as many as Tb³⁺ has", "program": "VASP 6.6.1, with our DFT code for the band edges and the permittivity, and pydefect 0.10.1 for the correction", "known_error": "This sort of defect wasn't checked systematically, but donors' levels deeper than 0.1 eV were 0.4 eV from measured ones on average, and anion vacancies' 0.6 eV; any level at which the 4f shell of Tb gains or loses an electron is missing, and so is any charge that needs one; formation energies were 0.5 eV off for Schottky and Frenkel pairs, nearly all in halides, and a like calculation of neutral oxygen vacancies was 0.8 eV off."}, "notes": ["An electron that might trap itself beside it wasn't sought. This Tb has no valence electron left to give once the defect's charge is 0, so at +2 the further holes are on the host's atoms, some of which may have formed a new bond. Only the nearest neighbours are listed, so longer bonds may be left out.", "The remaining notes are on the crystal's structure and ground state.", "The gap in r²SCAN+rVV10 is typically 20 to 30% too narrow, by our tests."], "caution": "Some of these results are doubtful; see the notes after them.", "values": {"host_band_gap_eV": 1.68, "stable_charges": [2, 0, -2], "further_charges_may_be_stable": true, "transition_levels": [{"charges": "+2/0", "above_valence_band_eV": 0.27, "below_conduction_band_eV": 1.41}, {"charges": "0/-2", "above_valence_band_eV": 1.26, "below_conduction_band_eV": 0.42}], "formation_energy_with_fermi_level_at_valence_band_top_eV": {"+2": -0.31, "0": 0.23, "-2": 2.75}, "formation_energy_with_fermi_level_in_mid_gap_eV": 0.23, "growth_for_these_energies": {"favours_the_defect": "most", "chemical_potentials_from_elements_at_0_K_eV": {"Tb": -5.32, "Sb": 0.0}, "in_equilibrium_with": ["solid Sb₂Se₃ from the Materials Project", "solid Tb₂S₃ from the Materials Project"]}}, "structure": {"cell": {"a": 7.746, "b": 11.295, "c": 12.222, "alpha": 90.31, "beta": 108.35, "gamma": 90}, "sites": [["Sb", "2i", 0.0511, 0.4671, 0.3536], ["Sb", "2i", 0.113, 0.3342, 0.9701], ["Sb", "2i", 0.1396, 0.8228, 0.5312], ["Sb", "2i", 0.2049, 0.96, 0.1508], ["Sb", "2i", 0.3083, 0.0334, 0.8532], ["Sb", "2i", 0.3606, 0.168, 0.473], ["Sb", "2i", 0.3928, 0.6721, 0.0293], ["Sb", "2i", 0.4448, 0.5336, 0.6462], ["Se", "2i", 0.0186, 0.1958, 0.7832], ["Se", "2i", 0.0961, 0.8691, 0.944], ["Se", "2i", 0.2711, 0.3048, 0.2863], ["S", "2i", 0.0633, 0.0613, 0.3783], ["S", "2i", 0.1461, 0.3757, 0.5458], ["S", "2i", 0.187, 0.5591, 0.1204], ["S", "2i", 0.2284, 0.6893, 0.7044], ["S", "2i", 0.3143, 0.4431, 0.8739], ["S", "2i", 0.3492, 0.6203, 0.4515], ["S", "2i", 0.3983, 0.1231, 0.0468], ["S", "2i", 0.4345, 0.9414, 0.6212], ["S", "2i", 0.4776, 0.8063, 0.2051]], "relaxed_in": "r²SCAN+rVV10", "starting_structure": "an ordered model of a disordered alloy, made by putting other elements into a structure from the Materials Project or the Crystallography Open Database and relaxing it with the learned potential PET-OMat"}, "ground_state": {"method": "r²SCAN+rVV10", "program": "our DFT code", "energy_above_hull_meV_per_atom": 4, "magnetic_order": "none"}, "notes_on_the_results": {"notes": ["Charges from +2 to −2 were calculated, in a supercell of 80 atoms whose images lie 12.2 Å apart. There, at one mean-value k-point, away from Γ, VASP relaxed 19 defect structures with PBEsol, and then, with r²SCAN+rVV10, the best at each charge that the defect held. A relaxation stops, often at its first step in the second functional, once it is predicted to gain under 4 meV more in the first or 8 meV in the second, and that gain is counted. One that runs out of steps may have up to 50 meV left. The size correction (after Kumagai and Oba) uses a static permittivity of 12 to 106 by axis. Of three sites it is on the one that is lowest at a charge of 0, by 0.11 and 0.16 eV in PBEsol. Its other charges were started only there, and on another site its levels may differ. Of the eight sites that Sb has, only three were calculated.", "Aligned by the mean electrostatic potential, HSE06's valence-band top lies 0.23 eV below r²SCAN+rVV10's, and its conduction-band bottom 0.16 eV above r²SCAN+rVV10's, whose gap is 1.29 eV with the supercell's settings. These values leave out spin–orbit coupling, which narrows the ground state's gap by 0.04 eV. Unless it is said below, a deep level stays put while those edges move, so its depth changes by that edge's shift.", "The level (+2/0) takes more than one electron at once (negative U), and there the charge +1 lies at most 0.27 eV higher (as 0 with a free hole). The level (0/−2) is where those two charges cross, but the charge −1 may be stable between them, since its hole might trap itself in so polar a crystal, and no distortion that would trap it was calculated. The charge of 0 may not be stable at all, since the state at a charge of −1 may lie lower.", "At a charge of 0, it has 6 S at 2.76 to 2.92 Å and 1 Se at 3.19 Å, where Sb had 3 S at 2.52 to 2.57 Å, and lies 0.4 Å off the site. At a charge of +2, it has 6 S at 2.73 to 2.91 Å and 1 Se at 2.98 Å, where Sb had 4 S at 2.52 to 3.08 Å, and lies 0.7 Å off the site, and one S atom has moved 1.1 Å off its site. At a charge of −2, it has 6 S at 2.76 to 2.92 Å and 1 Se at 3.02 Å, where Sb had 3 S at 2.52 to 2.57 Å, and lies 0.5 Å off the site, and 2 Sb atoms have moved 0.9 to 1.0 Å off their sites.", "These energies put the crystal 4 meV per atom above its competing phases of other formulas, which is within the functional's error, so it is taken as level with them, which narrows the chemical potentials' range or fixes them.", "The 4f electrons of Tb are held in the core, so any band edge, level or trapping that they would bring is left out. That near the valence-band top, and at so high a charge, (+2/0) may not lie in the gap at all, given the error of the correction for the cell's size.", "These further numbers aren't settled. With a calculated band mass of 0.93 free-electron masses, a hydrogen-like model would bind the hole at a charge of −1 by roughly 0.022 eV.", "With the Fermi level less than 0.15 eV above the valence-band top, or less than 0.30 eV below the conduction-band bottom, its energy is below zero, so it would form until it had pushed the Fermi level back."]}, "run_times": {"this_property": ["Our DFT code, r²SCAN single point, 2 runs (40 atoms): 12 s (12 k-points) and 31 s (45 k-points) on 16 vCPUs (AMD EPYC).", "Our DFT code, r²SCAN single point with band energies, 6 runs (40 atoms): from 18 s (12 k-points, bands at 15 k-points) to 62 s (12 k-points, bands at 69 k-points) on 16 vCPUs (AMD EPYC), summing to 3.8 min.", "Our DFT code, HSE06 single point with band energies (40 atoms, 6 k-points, bands at 5 k-points): 7.8 min on 32 vCPUs (AMD EPYC).", "Our DFT code, r²SCAN DFPT Γ-point phonons, permittivity and Born charges with their ground state (40 atoms, 24 k-points, further k-points of its own for the field's response): 13 min on 16 vCPUs (AMD EPYC).", "Our DFT code, r²SCAN DFPT Γ-point phonons with their ground state (40 atoms, 90 k-points): 33 min on 16 vCPUs (AMD EPYC).", "pydefect, finite-size charge corrections, 19 runs: 2 to 6 s each on 4 vCPUs (AMD EPYC), summing to 71 s.", "Its runs, timed or not, include those on the perfect crystal, and any on an element, but not those behind its hull of competing phases."]}}